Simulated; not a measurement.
{"formula": "Ac6MnSi2S14", "space_group": "P3", "property": "refractive index and optical absorption", "method": {"name": "r²SCAN+rVV10 by independent particles, moved to HSE06's gap, without excitons, local fields, phonons or spin–orbit coupling", "program": "dft", "known_error": "We have no test on magnets, and in our tests on 54 other crystals with direct gaps over 1.2 eV, it missed the refractive index measured below the gap by 3% on average."}, "notes": ["In a magnet one shift for all transitions is crude, and those within an ion's own shell, which colour many such crystals, are missing.", "The onsets share the error of HSE06's gap. In our tests on eight chalcogenides of divalent manganese, HSE06 missed the measured gap by 0.3 eV on average, and was about 1 eV too narrow in the one oxide.", "The remaining notes are on the crystal's structure and ground state.", "Without a U, the gap in r²SCAN+rVV10 of a compound with moments on an open d shell can be several times too narrow.", "r²SCAN+rVV10 can choose the wrong magnetic order, or give one to a crystal that really has none."], "caution": "The crystal's structure or ground state is in some doubt; see the notes after the results.", "structure": {"cell": {"a": 10.674, "c": 5.841}, "sites": [["Mn", "1a", 0, 0, -0.0022], ["Ac", "3d", 0.1192, 0.3575, 0.2473], ["Ac", "3d", 0.3577, 0.2369, 0.7373], ["Si", "1b", "1/3", "2/3", 0.666], ["Si", "1c", "2/3", "1/3", 0.1553], ["S", "1b", "1/3", "2/3", 0.0251], ["S", "1c", "2/3", "1/3", 0.5152], ["S", "3d", 0.0798, 0.2397, 0.7624], ["S", "3d", 0.1221, 0.5955, 0.531], ["S", "3d", 0.2395, 0.1619, 0.2377], ["S", "3d", 0.5273, 0.1214, 0.0229]], "relaxed_in": "r²SCAN+rVV10", "starting_structure": "a guess, made by putting other elements into another crystal's structure, and relaxing or resizing it with learned potentials"}, "values": {"refractive_index_at_long_wavelengths": 2.35, "electronic_permittivity": 5.52, "refractive_index_at_589_nm": 2.45, "refractive_index_at_589_nm_by_polarisation": {"across c": 2.45, "along c": 2.44}, "birefringence_at_long_wavelengths": 0.009, "birefringence_at_589_nm": 0.014, "abbe_number": 18, "onset_of_direct_absorption_at_1_per_μm_eV": 3.38, "onset_above_band_gap_eV": 0.67, "onset_of_direct_absorption_at_10_per_μm_eV": 4.05, "direct_absorption_at_589_nm_per_μm": 0, "efficiency_of_an_ideal_solar_cell_0.5_μm_thick_by_direct_absorption_percent": 3.3}, "ground_state": {"method": "r²SCAN+rVV10", "program": "dft", "energy_above_hull_meV_per_atom": 0, "magnetic_order": "ferromagnetic", "kind_of_order_is_decided_in_this_method": false}, "notes_on_the_results": {"notes": ["Every transition is moved up by 0.79 eV, which makes the least direct gap 2.76 eV, as in HSE06. The band gap in HSE06 is 2.71 eV, and without phonons nothing is absorbed between the two.", "The transition across r²SCAN+rVV10's least direct gap, at M, is weak: its Kane energy 2|p|²/m is 0.03 eV, as a mean over polarisations (0.05 across c and 0.00 along c). The first transition at that point whose mean Kane energy is 1 eV or more lies 1.86 eV higher.", "Direct absorption that is under 1 per μm, but can still matter in a thick piece, begins at the least direct gap of 2.76 eV.", "Some polarisation reaches 1 per μm at 3.36 eV, and at 3.46 eV all of them do, a spread of 0.10 eV. By axis, it is first reached at 3.36 eV across c and 3.46 eV along c.", "Up to 10 eV, the mean ε₂, smoothed by 0.1 eV, has peaks of 0.59 at 3.6 eV and 10 at 6.9 eV.", "Sunlight (AM1.5G) offers 3.9 mA/cm² above the band gap of 2.71 eV, of which a film 500 nm thick on a mirror, with no reflection at its front, absorbs 1.5 by direct transitions. With only the radiative loss of a perfect absorber with that gap, a film's efficiency would be 3.3%.", "The remaining notes are on the crystal's structure and ground state.", "The magnetic order is undecided, since the lowest states are too close to rank with confidence."]}, "run_times": {"this_property": ["HSE06 single point with band energies (23 atoms, 9 k-points, bands at 4 k-points, spin-polarised): 1.9 min on 32 vCPUs (Intel Xeon).", "r²SCAN+rVV10 single point with independent-particle optics, 2 runs (23 atoms, 128 k-points, spin-polarised): 1.8 min (1 k-point for the optics, 117 empty bands) and 35 min (182 empty bands, k·p interpolation between the k-points) on 16 vCPUs.", "Together these used 11 vCPU-hours."]}}